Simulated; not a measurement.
{"film": "amorphous In–Ga–Zn oxide (In:Ga:Zn = 4:1:1)", "defect": "one added H", "series": "Added H atoms in amorphous In–Ga–Zn oxide (In:Ga:Zn = 4:1:1), from site to site", "method": "Plane-wave PAW DFT in our DFT code, at the one k-point (¼, ¼, ¼) and at the film's own fixed lattice. r²SCAN found the structures, with the middle of a smooth cutoff at 330 eV in the searches and then at 540 eV. HSE06, DD-PBE0 and HISS are single points at those structures, at 510 eV. DD-PBE0 has 1/ε∞ = 0.257 of exact exchange, by the film's calculated ε∞, and HISS is a double range-separated hybrid. An even number of electrons was relaxed without spin, and then tested for a lower magnetic state in r²SCAN, but in the hybrids only at saddles with a narrow gap. \"HSE06, relaxed\" is no single point, but has each structure converged again in HSE06. At each charge DFT relaxed starting structures about the site, and for a full shell that stayed there a learned potential proposed more. The lowest form at the site was taken, which needn't be the lowest in the cell. Where hops were searched, it then settled, step by step, into any lower minimum that it reaches with its electrons kept, either over less than 0.2 eV or, if that minimum is no hop away, by a way no higher than its lowest hop. Values are for the settled form unless they say otherwise. H was searched throughout one sphere, of radius 3.5 Å about an O, so its forms lie at different places. At +1 it's a hydroxyl. At −1 it was searched as H⁻ on metal, and separately as a hydroxyl beside two electrons that metals trap within 4.2 Å of the H, and a level takes the lower of those in each method unless it says otherwise. That second search mostly began by drawing two metals together as the O between them made way. It had no learned potential, hops or settling, so how fast its form arises is unknown, and charge 0 wasn't started from it. A hop moves an O or H by over 1.5 Å to another site, or changes what an H is bonded to. It keeps any trapped electrons at every minimum and saddle on its way, and in r²SCAN has a barrier back of at least 0.15 eV. Its barrier is r²SCAN's highest saddle over the start, with no zero-point energy or correction for images. Where it has several, those within 0.1 eV of that one were tested too, and some lower ones, as where its prefactor is large. Its rate adds the waiting time over any of them that lengthens the wait by a quarter or more in some method. An untested one may still be the slowest. A rate is along that one way, and counts no time in any minimum but the start. A hop's end may fall further. A single hop may be undone, so these aren't the activation energies of diffusion. Climbing-image nudged elastic bands (NEBs) ran towards the likeliest neighbouring minima. A saddle was sought at each hump, and any that converged was relaxed down both sides, until saddles, or NEBs with no hump, joined the two ends, or a few rounds had run. The lowest hops found are given, with each sort of end in turn. Rates are from harmonic transition-state theory with quantum modes and no thermal expansion, times Skodje and Truhlar's tunnelling factor for a parabolic barrier. A prefactor is one saddle's rate divided by exp(−barrier/kT), so it includes the zero-point energy, which the barrier leaves out. Every method's rate has r²SCAN's prefactor, in which any other mode within 15 cm⁻¹ of zero counts as 15. The modes are the whole cell's, at the lower cutoff. Structures and charges are r²SCAN's. In, Ga and Zn count as bonded to O within 2.65, 2.35 and 2.5 Å, and to H within 2.45, 2.2 and 2.25. A bond to O is broken or made if it passes that by 0.15 Å on both sides. Coordinates are in Å from the O, the vacant site, the H or the middle of two H.", "film's_making": "The film is modelled by 7 cubic, periodic and stoichiometric cells of 174 atoms, with no surface and no hydrogen of their own. A learned potential cooled each from a melt, at 10 K/ps from 1,900 to 700 K, at no pressure. 1 more of this film's cells was dropped for beginning to crystallise. r²SCAN relaxed the cells to zero pressure, though a cube keeps a shear stress of about 1 GPa, and aged them: it put a vacancy (neutral, and +2) or a proton at each O, or a hydride beside each metal atom, relaxed, undid that and relaxed again, and kept any form that was over 0.04 eV lower with no O–O or metal–metal bond. A wider search can still find lower ones. A sputtered or ALD film isn't made so, and its structure may differ.", "known_errors": "At 34 sites r²SCAN's search was repeated with twice the effort and another seed. Of their 50 lowest barriers, 37 stayed within 0.05 eV. The rest moved by a median of 24%, and three several-fold, mostly as the defect began in another form. At the full cutoff and with opposite finite differences, 12 hops' r²SCAN prefactors moved by 0.08 of a decade (root mean square; 20%), but the harmonic approximation itself wasn't tested. Converged again in cells eight times as large, in r²SCAN at the lower cutoff, 61 barriers moved by 0.10 eV (root mean square; 12% of their mean), and most where the defect rearranges the film widely. Nine more had saddles whose filled level lay over r²SCAN's conduction edge or within 0.3 eV of it, and at least four of those ionised. Even with their electrons kept at the defect, the nine fell by 25% on average (17% in HSE06 at those structures), and two by over 75%. At the same structures, 31 r²SCAN barriers differed in VASP by 0.05 eV (root mean square; 6%). Against the RPA at the same structures, 36 barriers of defects with H were on average 12% lower in r²SCAN, and 7 to 8% in HSE06 and DD-PBE0, while HISS's scattered by 12%. For 24 of bare vacancies, the root mean square difference was 5% in HSE06 and DD-PBE0, 10% in r²SCAN and 14% in HISS. ", "lab_check": "We found no measurement of single hops in a film, or of H⁻'s, so only H⁺'s long-range diffusion was tested. For H⁺ in crystalline In₂O₃, HSE06's diffusivity at 450 °C was 6 times the measured one, within our bar of 30 times, but its activation energy was 44% (0.21 eV) too high, which misses our bar of 25%. In amorphous InGaZnO₄, HSE06's diffusivity (a geometric mean of eight cells) was off from four measured ones by a factor of 12 (from the logarithms' root mean square), within the bar of 30, being about 12 times too low at 100 °C and 19 times too high at 400. Its activation energy was 54% (0.44 eV) over the slope through those four, which misses the bar of 25%, and the other methods' were 46 to 68% over. The search was widened after the first comparison, in which HSE06 had a factor of 14 and 61%. The four are from one study, by way of a later paper's figure, of films rich in H whose ratio we took to be 1:1:1, and don't lie on one line: deuterium's slope up to 200 °C is 0.89 eV, and H's from 300 °C is 1.29. In crystalline ZnO, where we set no bar as measured slopes disagree, HSE06's diffusivity at 300 °C was about 85 times two measured ones, which traps may lower. Models of films' anneals and transistors' drift that were built on like calculations have missed their tests against measurements.", "cell": {"atoms": "In48 Ga12 Zn12 O102", "side_Å": 13.16, "film's_density_g/cm³": 6.37}, "site": "cell 1, site 140, an O that was chosen at random, apart from its cell's others", "charges": [{"charge": "+1", "start": {"hydrogen_is": "a hydroxyl", "hydrogen": [{"nearest_O_Å": 0.999, "next_O_Å": 1.66, "between_those_O_Å": 2.63, "nearest_O's_metals": "In at 2.07 Å (5 O), In at 2.16 Å (6 O)", "Bader_charge_e": 0.64}]}, "search": "32 relaxations at neighbouring places, 46 NEBs and 49 saddles", "hops": [{"hop": "the proton moves to another O", "saddles_on_the_way": 3, "H_moves_Å": [2.27], "film's_change": {"furthest_move": "In by 1.15 Å", "move_over_0.5_Å": "2 In, 1 Zn and 5 O", "bonds_broken": "6 In–O and 1 Zn–O", "bonds_made": "4 In–O and 1 Zn–O"}, "saddle": {"its_unstable_mode_moves_most": "H", "hydrogen": [{"nearest_O_Å": 1.227, "next_O_Å": 1.29, "between_those_O_Å": 2.51, "nearest_O's_metals": "Ga at 1.89 Å (4 O), Ga at 1.91 Å (4 O)", "Bader_charge_e": 0.62}], "atoms_within_3.5_Å_of_the_moving_H_xyz": "H 0.00 0.00 0.00; O 0.02 -1.10 -0.53; O -0.14 1.07 0.71; Ga -0.82 -2.29 0.67; Ga -0.67 0.36 2.42; O -0.35 -1.48 2.28; Ga 1.57 -1.90 -1.31; O 1.02 2.63 -1.48; In 1.53 2.32 1.61; O -2.55 0.87 1.79; O 1.40 0.55 2.89; O 2.98 -0.67 -1.19; In 2.59 1.30 -1.65; In -1.81 2.70 0.76; In -3.41 -0.15 0.10; O -2.65 -2.10 0.68", "imaginary_wavenumber_cm⁻¹": 1140}, "end": {"hydrogen_is": "a hydroxyl", "hydrogen": [{"nearest_O_Å": 0.984, "next_O_Å": 2.12, "between_those_O_Å": 3.07, "nearest_O's_metals": "Ga at 1.93 Å (4 O), Ga at 1.95 Å (4 O)", "Bader_charge_e": 0.62}]}, "end_over_the_start_eV": {"r²SCAN": 0.49, "HSE06": 0.47, "DD-PBE0": 0.47, "HISS": 0.44}, "barrier_eV": {"r²SCAN": 0.75, "HSE06": 0.81, "DD-PBE0": 0.81, "HISS": 0.92}, "barrier's_range_across_methods": {"eV": 0.17, "percent_of_their_mean": 21}, "zero-point_change_eV": -0.14, "rates": {"100 °C": {"prefactor_THz": 1300.0, "log10_of_the_rate_per_second": {"r²SCAN": 5.0, "HSE06": 4.2, "DD-PBE0": 4.1, "HISS": 2.7}, "range_in_decades": 2.3, "H's_rate_over_D's": 4.7}, "250 °C": {"prefactor_THz": 310.0, "log10_of_the_rate_per_second": {"r²SCAN": 7.3, "HSE06": 6.7, "DD-PBE0": 6.6, "HISS": 5.7}, "range_in_decades": 1.6, "H's_rate_over_D's": 2.9}, "400 °C": {"prefactor_THz": 160.0, "log10_of_the_rate_per_second": {"r²SCAN": 8.6, "HSE06": 8.2, "DD-PBE0": 8.1, "HISS": 7.3}, "range_in_decades": 1.3, "H's_rate_over_D's": 2.3}}, "notes": ["At the saddle, relaxing in HSE06 led to another structure, with a move of 0.8 Å, so that has no value.", "At the end, relaxing in HSE06 led to another structure, with a move of 0.8 Å, so that has no value."]}, {"hop": "the proton moves to another O", "saddles_on_the_way": 3, "H_moves_Å": [1.83], "film's_change": {"furthest_move": "O by 1.37 Å", "move_over_0.5_Å": "4 O and 3 In", "bonds_broken": "4 In–O", "bonds_made": "6 In–O"}, "saddle": {"its_unstable_mode_moves_most": "H", "hydrogen": [{"nearest_O_Å": 1.192, "next_O_Å": 1.31, "between_those_O_Å": 2.49, "nearest_O's_metals": "Ga at 1.96 Å (5 O), In at 2.19 Å (6 O), In at 2.33 Å (6 O)", "Bader_charge_e": 0.63}], "atoms_within_3.5_Å_of_the_moving_H_xyz": "H 0.00 0.00 0.00; O -0.65 0.67 0.73; O 0.90 -0.63 -0.71; In 0.99 1.79 1.65; Ga -1.23 -0.19 2.40; O 0.53 2.17 -1.56; Ga 0.75 -2.40 -1.22; In 2.15 0.72 -1.64; O -0.89 -1.97 1.98; O -1.10 -2.50 -1.13; O 2.73 1.19 0.51; O 0.78 0.01 2.94; In -2.43 2.18 0.84; Ga -1.57 -2.98 0.57", "imaginary_wavenumber_cm⁻¹": 984}, "end": {"hydrogen_is": "a hydroxyl", "hydrogen": [{"nearest_O_Å": 0.979, "next_O_Å": 2.11, "between_those_O_Å": 3.06, "nearest_O's_metals": "Ga at 1.89 Å (4 O), In at 2.11 Å (6 O)", "Bader_charge_e": 0.62}]}, "end_over_the_start_eV": {"r²SCAN": 0.56, "HSE06": 0.63, "DD-PBE0": 0.63, "HISS": 0.7}, "barrier_eV": {"r²SCAN": 1.02, "HSE06": 1.17, "DD-PBE0": 1.19, "HISS": 1.39}, "barrier's_range_across_methods": {"eV": 0.36, "percent_of_their_mean": 31}, "zero-point_change_eV": -0.19, "rates": {"100 °C": {"prefactor_THz": 20000.0, "log10_of_the_rate_per_second": {"r²SCAN": 2.5, "HSE06": 0.5, "DD-PBE0": 0.3, "HISS": -2.4}, "range_in_decades": 4.9, "H's_rate_over_D's": 4.7}, "250 °C": {"prefactor_THz": 4500.0, "log10_of_the_rate_per_second": {"r²SCAN": 5.8, "HSE06": 4.4, "DD-PBE0": 4.2, "HISS": 2.3}, "range_in_decades": 3.5, "H's_rate_over_D's": 2.9}, "400 °C": {"prefactor_THz": 2200.0, "log10_of_the_rate_per_second": {"r²SCAN": 7.7, "HSE06": 6.6, "DD-PBE0": 6.5, "HISS": 5.0}, "range_in_decades": 2.7, "H's_rate_over_D's": 2.3}}, "notes": ["At the saddle, relaxing in HSE06 led to another structure, with a move of 0.8 Å, so that has no value.", "At the end, relaxing in HSE06 led to another structure, with a move of 0.7 Å, so that has no value.", "Its prefactor is unusually large, as the modes are much softer at the saddle. The harmonic rate may be too high, or another of its saddles may limit it."]}, {"hop": "the proton moves to another O", "saddles_on_the_way": 2, "at_the_highest": "H turns on its O", "H_moves_Å": [4.11], "film's_change": {"furthest_move": "O by 0.60 Å", "move_over_0.5_Å": "3 O", "bonds_broken": "2 In–O", "bonds_made": "1 In–O"}, "saddle": {"its_unstable_mode_moves_most": "H", "hydrogen": [{"nearest_O_Å": 0.974, "next_O_Å": 2.25, "between_those_O_Å": 3.04, "nearest_O's_metals": "In at 2.18 Å (6 O), In at 2.23 Å (6 O)", "Bader_charge_e": 0.52}], "atoms_within_3.5_Å_of_the_moving_H_xyz": "H 0.00 0.00 0.00; O 0.76 0.56 0.23; In -0.11 1.27 -1.69; In 0.87 -1.12 1.61; O -0.81 -2.02 0.54; O 0.18 -0.92 -2.06; O -2.01 0.78 -0.91; O -1.16 -0.11 2.32; In -2.52 -0.77 0.38; O 2.45 -1.83 0.12; In 1.72 -2.27 -1.91", "imaginary_wavenumber_cm⁻¹": 492}, "end": {"hydrogen_is": "a hydroxyl", "hydrogen": [{"nearest_O_Å": 0.971, "next_O_Å": 2.33, "between_those_O_Å": 3.26, "nearest_O's_metals": "In at 2.21 Å (6 O), In at 2.21 Å (6 O), In at 2.62 Å (6 O)", "Bader_charge_e": 0.57}]}, "end_over_the_start_eV": {"r²SCAN": -0.03, "HSE06": -0.08, "DD-PBE0": -0.09, "HISS": -0.18, "HSE06, relaxed": -0.08}, "barrier_eV": {"r²SCAN": 1.06, "HSE06": 0.95, "DD-PBE0": 0.94, "HISS": 0.82, "HSE06, relaxed": 0.95}, "barrier's_range_across_methods": {"eV": 0.23, "percent_of_their_mean": 25}, "zero-point_change_eV": 0.04, "rates": {"100 °C": {"prefactor_THz": 3.8, "log10_of_the_rate_per_second": {"r²SCAN": -1.7, "HSE06": -0.3, "DD-PBE0": -0.2, "HISS": 1.5, "HSE06, relaxed": -0.2}, "range_in_decades": 3.2, "H's_rate_over_D's": 1.1}, "250 °C": {"prefactor_THz": 5.6, "log10_of_the_rate_per_second": {"r²SCAN": 2.6, "HSE06": 3.6, "DD-PBE0": 3.7, "HISS": 4.8, "HSE06, relaxed": 3.6}, "range_in_decades": 2.3, "H's_rate_over_D's": 1.2}, "400 °C": {"prefactor_THz": 6.9, "log10_of_the_rate_per_second": {"r²SCAN": 4.9, "HSE06": 5.7, "DD-PBE0": 5.8, "HISS": 6.7, "HSE06, relaxed": 5.7}, "range_in_decades": 1.8, "H's_rate_over_D's": 1.2}}}]}, {"charge": "−1", "start": {"hydrogen_is": "H on metal", "hydrogen": [{"nearest_O_Å": 2.575, "its_metals": "In at 1.83 Å (4 O), Zn at 2.11 Å (4 O)", "Bader_charge_e": -0.45}]}, "search": "22 relaxations at neighbouring places, 18 NEBs and 16 saddles", "ionising": "It can give electrons to the conduction band, as it becomes a hydroxyl. In r²SCAN the lowest such way found has its top 0.99 eV over the start. That is only an upper bound, and has no rate, since the band lies well over its true edge at this k-point.", "hops": [{"hop": "H moves among the metals", "saddles_on_the_way": 1, "H_moves_Å": [3.87], "film's_change": {"furthest_move": "O by 0.56 Å", "move_over_0.5_Å": "1 O", "bonds_broken": "1 Ga–O"}, "saddle": {"its_unstable_mode_moves_most": "H", "hydrogen": [{"nearest_O_Å": 2.072, "its_metals": "In at 1.70 Å (4 O), In at 2.17 Å (5 O)", "Bader_charge_e": -0.31}], "atoms_within_3.5_Å_of_the_moving_H_xyz": "H 0.00 0.00 0.00; In -0.28 -0.84 1.45; O 0.09 1.41 -1.52; In 1.88 0.98 -0.48; O 1.57 0.87 1.67; O -2.13 -1.23 0.23; O -0.45 -1.45 -2.39; O 2.47 -1.19 -0.73; Ga -0.65 0.31 -2.82; O 0.81 -2.56 1.78; Ga -0.44 3.10 -0.96", "imaginary_wavenumber_cm⁻¹": 258}, "end": {"hydrogen_is": "H on metal", "hydrogen": [{"nearest_O_Å": 2.34, "its_metals": "In at 1.97 Å (5 O), In at 2.05 Å (4 O)", "Bader_charge_e": -0.43}]}, "end_over_the_start_eV": {"r²SCAN": 0.07, "HSE06": -0.05, "DD-PBE0": -0.05, "HISS": -0.16, "HSE06, relaxed": -0.04}, "barrier_eV": {"r²SCAN": 0.88, "HSE06": 0.91, "DD-PBE0": 0.92, "HISS": 1.02, "HSE06, relaxed": 0.93}, "barrier's_range_across_methods": {"eV": 0.14, "percent_of_their_mean": 15}, "zero-point_change_eV": -0.02, "rates": {"100 °C": {"prefactor_THz": 34.0, "log10_of_the_rate_per_second": {"r²SCAN": 1.6, "HSE06": 1.2, "DD-PBE0": 1.1, "HISS": -0.2, "HSE06, relaxed": 1.0}, "range_in_decades": 1.8, "H's_rate_over_D's": 1.1}, "250 °C": {"prefactor_THz": 36.0, "log10_of_the_rate_per_second": {"r²SCAN": 5.1, "HSE06": 4.8, "DD-PBE0": 4.7, "HISS": 3.7, "HSE06, relaxed": 4.6}, "range_in_decades": 1.3, "H's_rate_over_D's": 1.2}, "400 °C": {"prefactor_THz": 38.0, "log10_of_the_rate_per_second": {"r²SCAN": 7.0, "HSE06": 6.8, "DD-PBE0": 6.7, "HISS": 6.0, "HSE06, relaxed": 6.6}, "range_in_decades": 1.0, "H's_rate_over_D's": 1.2}}}, {"hop": "H moves among the metals", "saddles_on_the_way": 2, "H_moves_Å": [3.3], "film's_change": {"furthest_move": "O by 1.56 Å", "move_over_0.5_Å": "2 O, 2 Zn and 1 In", "bonds_broken": "2 In–O, 1 Ga–O and 2 Zn–O", "bonds_made": "3 In–O and 2 Zn–O"}, "saddle": {"its_unstable_mode_moves_most": "H", "hydrogen": [{"nearest_O_Å": 2.507, "its_metals": "In at 2.17 Å (4 O), In at 2.21 Å (5 O)", "Bader_charge_e": -0.49}], "atoms_within_3.5_Å_of_the_moving_H_xyz": "H 0.00 0.00 0.00; In 2.02 -0.62 -0.50; In -2.09 0.72 -0.10; Zn -0.64 -2.13 -1.09; O 1.80 -0.81 1.54; O 0.78 -1.13 -2.14; O -0.93 2.02 -1.42; O -2.00 -0.77 -1.56; O -1.65 1.45 1.78; Zn 0.23 1.63 2.40; In -0.68 0.37 -2.94; O -0.52 -2.93 0.62; Zn 0.10 3.11 -0.25; O 1.28 2.79 1.26; Zn 1.05 -2.52 1.89", "imaginary_wavenumber_cm⁻¹": 136}, "end": {"hydrogen_is": "H on metal", "hydrogen": [{"nearest_O_Å": 2.478, "its_metals": "In at 1.81 Å (5 O), In at 2.13 Å (5 O)", "Bader_charge_e": -0.43}]}, "end_over_the_start_eV": {"r²SCAN": 0.27, "HSE06": 0.2, "DD-PBE0": 0.19, "HISS": 0.09, "HSE06, relaxed": 0.16}, "barrier_eV": {"r²SCAN": 1.13, "HSE06": 1.16, "DD-PBE0": 1.16, "HISS": 1.2, "HSE06, relaxed": 1.14}, "barrier's_range_across_methods": {"eV": 0.07, "percent_of_their_mean": 6}, "zero-point_change_eV": -0.04, "rates": {"100 °C": {"prefactor_THz": 5.9, "log10_of_the_rate_per_second": {"r²SCAN": -2.5, "HSE06": -2.9, "DD-PBE0": -2.9, "HISS": -3.4, "HSE06, relaxed": -2.6}, "range_in_decades": 0.9, "H's_rate_over_D's": 1.5}, "250 °C": {"prefactor_THz": 4.5, "log10_of_the_rate_per_second": {"r²SCAN": 1.8, "HSE06": 1.5, "DD-PBE0": 1.5, "HISS": 1.1, "HSE06, relaxed": 1.7}, "range_in_decades": 0.6, "H's_rate_over_D's": 1.3}, "400 °C": {"prefactor_THz": 4.0, "log10_of_the_rate_per_second": {"r²SCAN": 4.1, "HSE06": 3.9, "DD-PBE0": 3.9, "HISS": 3.6, "HSE06, relaxed": 4.1}, "range_in_decades": 0.5, "H's_rate_over_D's": 1.2}}}]}], "note_on_the_runs": "A run of rough relaxations has up to four, with the time of all and the steps of the longest.", "run_times": ["rough r²SCAN relaxations of a search, in our DFT code, 16 runs (175 atoms): 53 to 656 s each on 8 vCPUs (AMD EPYC).", "rough r²SCAN bands, with their saddles and descents, in our DFT code, 64 runs (175 atoms): 150 to 2,697 s each on 8 vCPUs (AMD EPYC, Intel Xeon).", "r²SCAN saddle search and single point, in our DFT code, 6 runs (175 atoms): 261 to 545 s each on 8 vCPUs (AMD EPYC).", "single points in HSE06, DD-PBE0, HISS, with the search for lower states, in our DFT code, 10 runs (175 atoms): 40 to 71 s each on one H200.", "HSE06 saddle search and single point, in our DFT code, 5 runs (175 atoms): 33 to 84 s each on one H200.", "r²SCAN relaxation and single point, in our DFT code, 5 runs (175 atoms): 263 to 321 s each on 8 vCPUs (AMD EPYC).", "HSE06 relaxation and single point, in our DFT code, 5 runs (175 atoms): 25 to 30 s each on one H200.", "the whole cell's rough r²SCAN force constants, by finite differences, in our DFT code, 7 runs (175 atoms): 187 to 216 s each on one H200."]}